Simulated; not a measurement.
{"series": "Core levels after adsorption of OHx on TiN(111), with a full layer of O in the places of the next N, and H on one O in three", "what_changes": "the number of H", "about": "These values are gathered from the members' own records, and the series may have further members that aren't given here. A pair of members is compared in the methods that have both. The methods disagree on it if two put it in opposite orders, each by more than any stated margin, and it's otherwise too close to tell if one is within that margin. Signs are counted likewise. A percentage is null where the mean size is within the margin. Agreement between methods doesn't show that they're right.", "quantities": [{"quantity": "O 1s binding energy from the Fermi level, in eV", "methods_and_checks": ["Plane-wave PAW DFT in VASP 6.6.1, as the difference of total energies with and without a core hole, corrected on a surface for the hole's periodic images. Each functional takes the same structure, which r²SCAN+rVV10 in our DFT code relaxed, mostly from a learned potential's proposal. Each element's binding energies are tied to one measured line, so the functionals' agreement on their size shows little, and it's their changes between members that test them. The runs have a frozen core, and on our test molecules r²SCAN's 2p shifts of Al, Si, P and S were on average 6 to 7% larger than all-electron PySCF's, by up to 0.6 eV, and some metals' were off by as large a share or more. A small shift whose initial- and final-state parts nearly cancel can be off by a larger one. A member with unlike atoms of an element gives the sort that its note names. Unless the quantity names an element, that atom can be of another element from one member to the next, as the one that binds comes first. Outside metals each face has its own zero, its vacuum level, so a change of binding energy between faces includes that of their potentials, and spectra wouldn't show it as it stands. Members can differ in their site and coverage, and their own records have the known errors."], "members": [{"member": "O", "note": "1s of O, bonded to 3 Ti of the surface; its sort is unchecked against measurements", "r²SCAN": 530.72, "RPBE": 530.56, "PBEsol": 530.75}, {"member": "OH", "note": "1s of O in OH, bonded to H, and to Ti of the surface; its sort is unchecked against measurements", "r²SCAN": 532.43, "RPBE": 532.24, "PBEsol": 532.33}], "agreement": {"margin": 0.1, "all methods": {"on_each_member's_sign": {"agree": 2, "disagree": 0}, "on_each_pair's_order": {"agree": 1, "disagree": 0}}, "RPBE against r²SCAN": {"on_each_member's_sign": {"agree": 2, "disagree": 0}, "on_each_pair's_order": {"agree": 1, "disagree": 0}, "mean_difference": -0.175, "mean_absolute_difference_as_percent_of_the_mean_size": 0.0, "mean_absolute_difference_in_changes_between_members_as_percent_of_their_mean_size": 1.8}, "PBEsol against r²SCAN": {"on_each_member's_sign": {"agree": 2, "disagree": 0}, "on_each_pair's_order": {"agree": 1, "disagree": 0}, "mean_difference": -0.035, "mean_absolute_difference_as_percent_of_the_mean_size": 0.0, "mean_absolute_difference_in_changes_between_members_as_percent_of_their_mean_size": 7.6}}}, {"quantity": "shift from the substrate's own line, of a surface atom that the species has changed, in eV", "methods_and_checks": ["Plane-wave PAW DFT in VASP 6.6.1, as the difference of total energies with and without a core hole, corrected on a surface for the hole's periodic images. Each functional takes the same structure, which r²SCAN+rVV10 in our DFT code relaxed, mostly from a learned potential's proposal. Each element's binding energies are tied to one measured line, so the functionals' agreement on their size shows little, and it's their changes between members that test them. The runs have a frozen core, and on our test molecules r²SCAN's 2p shifts of Al, Si, P and S were on average 6 to 7% larger than all-electron PySCF's, by up to 0.6 eV, and some metals' were off by as large a share or more. A small shift whose initial- and final-state parts nearly cancel can be off by a larger one. A member with unlike atoms of an element gives the sort that its note names. Unless the quantity names an element, that atom can be of another element from one member to the next, as the one that binds comes first. Outside metals each face has its own zero, its vacuum level, so a change of binding energy between faces includes that of their potentials, and spectra wouldn't show it as it stands. Members can differ in their site and coverage, and their own records have the known errors."], "members": [{"member": "O", "note": "2p3/2 of surface Ti bonded to 3 O, and to O of the species; its sort is unchecked against measurements", "r²SCAN": 1.38, "RPBE": 1.23, "PBEsol": 1.19}, {"member": "OH", "note": "2p3/2 of surface Ti bonded to 3 O, and to O of the species; its sort is unchecked against measurements", "r²SCAN": 1.26, "RPBE": 1.15, "PBEsol": 1.13}], "agreement": {"margin": 0.1, "all methods": {"on_each_member's_sign": {"agree": 2, "disagree": 0}, "on_each_pair's_order": {"agree": 0, "disagree": 0, "too_close_to_tell": 1}}, "RPBE against r²SCAN": {"on_each_member's_sign": {"agree": 2, "disagree": 0}, "on_each_pair's_order": {"agree": 0, "disagree": 0, "too_close_to_tell": 1}, "mean_difference": -0.13, "mean_absolute_difference_as_percent_of_the_mean_size": 9.8, "mean_absolute_difference_in_changes_between_members_as_percent_of_their_mean_size": 33.3}, "PBEsol against r²SCAN": {"on_each_member's_sign": {"agree": 2, "disagree": 0}, "on_each_pair's_order": {"agree": 0, "disagree": 0, "too_close_to_tell": 1}, "mean_difference": -0.16, "mean_absolute_difference_as_percent_of_the_mean_size": 12.1, "mean_absolute_difference_in_changes_between_members_as_percent_of_their_mean_size": 50.0}}}]}